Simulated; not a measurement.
{"formula": "BaMg4Ag2", "space_group": "R-3m", "property": "electric field gradients and quadrupole couplings", "method": {"name": "r²SCAN", "program": "dft", "known_error": "In our tests on 74 crystals, 83 quadrupole couplings of various elements lay typically 10% from the measured ones, and within 25% four times in five, though small ones can be far off."}, "notes": ["The gradients are for atoms at rest. Vzz is the tensor's principal value of largest size. A coupling is the size of eQVzz/h, for the isotope's tabulated quadrupole moment Q (Stone, IAEA, INDC(NDS)-0833, 2021). A site's number counts its element's sites in the structure's order."], "caution": "Some of these results are doubtful; see the notes after them.", "values": {"sites": {"Ba": {"Vzz_1e21_V_per_m2": -7.65, "asymmetry": 0.0, "isotope": "137Ba", "quadrupole_coupling_size_MHz": 43.7, "highest_NQR_line_MHz": 21.8}, "Mg1": {"Vzz_1e21_V_per_m2": 0.26, "asymmetry": 0.0, "Vzz_axis": "along c (towards a neighbouring Ag)", "isotope": "25Mg", "quadrupole_coupling_size_MHz": 1.27, "highest_NQR_line_MHz": 0.38}, "Mg2": {"Vzz_1e21_V_per_m2": 1.57, "asymmetry": 0.0, "Vzz_axis": "along c", "isotope": "25Mg", "quadrupole_coupling_size_MHz": 7.56, "highest_NQR_line_MHz": 2.27}, "Ag": {"Vzz_1e21_V_per_m2": 6.37, "asymmetry": 0.0}}}, "structure": {"cell": {"a": 4.852, "c": 26.922}, "sites": [["Ba", "3a", 0, 0, 0], ["Mg", "6c", 0, 0, 0.1397], ["Mg", "6c", 0, 0, 0.4355], ["Ag", "6c", 0, 0, 0.2414]], "relaxed_in": "r²SCAN", "starting_structure": "a calculated one from the Alexandria database"}, "ground_state": {"method": "r²SCAN", "program": "dft", "energy_above_hull_meV_per_atom": 44, "magnetic_order": "none"}, "notes_on_the_results": {"notes": ["At Ba and Ag, a coarser mesh of k-points may change the gradient by up to a quarter, or by 0.04 × 10²¹ V/m² where it is small.", "The remaining notes are on the crystal's structure and ground state.", "The crystal lies 44 meV per atom above another structure of this formula, one from Alexandria in space group P4_2/mnm."]}, "run_times": {"this_property": ["r²SCAN single point with electric field gradients, 2 runs (7 atoms): 5 s (1,323 k-points) and 7 s (2,704 k-points) on 16 vCPUs (AMD EPYC)."]}}